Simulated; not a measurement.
{"formula": "ScF3", "space_group": "R-3c", "property": "orbital make-up of the electronic states", "method": {"name": "r²SCAN, with Löwdin's projections of the states", "program": "our DFT code", "known_error": "In our tests on 61 crystals, our DFT code and VASP agreed within 0.05 eV on a centre and 1 point on a share nine times in ten, but another choice of orbitals often changes a share by 10 to 60% of itself, and typically moves a centre by 0.1 eV, or by 0.3 for an early metal's d and 0.7 for a metal's p."}, "notes": ["Our DFT code projects the states on free atoms' orbitals, made orthogonal by Löwdin's method, and our own script averages over energy, so counts and shares are approximate.", "A shell's centre is the mean energy of the middle 80% of its filled states, over all its element's atoms, and its marks are the means around their 10% and 90% points. Its count includes its share of the bonds, so a formally empty shell has one too.", "What a shell has below the lowest energy that is counted, as in the 2s bands of N, O and F, is left out, so its count can be short.", "Energies are from the valence-band top, and states are counted down to −12 eV. A shell may have gaps between its marks, so its centre is a mean and needn't be a level. Weight in a distant band can pull a mark far out, and the centre too.", "The shares of the highest filled and the lowest empty state are means over any states that are degenerate with them. Those within 0.3 eV can differ, since a flatter band nearby can outweigh that state.", "Most metals' empty p shells aren't projected on, so their neighbours' counts and shares take in part of that weight.", "The d shell of Sc is wide enough to take in part of the neighbours' states, so its weight in the filled states can be too high.", "The remaining notes are on the crystal's structure and ground state.", "The gap of a halide in r²SCAN is typically 25 to 35% too narrow, by our tests."], "caution": "The crystal's structure or ground state is in some doubt; see the notes after the results.", "structure": {"cell": {"a": 5.639, "c": 13.953}, "sites": [["Sc", "6b", 0, 0, 0], ["F", "18e", 0.4562, 0, 0.25]], "relaxed_in": "r²SCAN", "starting_structure": "a calculated one from the Open Quantum Materials Database"}, "values": {"filled_shells": {"Sc 3d": {"electrons_per_atom": 1.0, "centre_eV": -1.98, "lower_mark_eV": -2.8, "upper_mark_eV": -1.0}, "F 2p": {"electrons_per_atom": 5.6, "centre_eV": -1.23, "lower_mark_eV": -2.5, "upper_mark_eV": -0.3}}, "shares_within_0.3_eV_of_the_valence_band_top_percent": {"F 2p": 100}, "shares_within_0.3_eV_of_the_conduction_band_bottom_percent": {"Sc 3d": 98, "F 2p": 2}, "shares_of_the_highest_filled_state_percent": {"F 2p": 100}, "shares_of_the_lowest_empty_state_percent": {"Sc 3d": 100}}, "ground_state": {"method": "r²SCAN", "program": "our DFT code", "energy_above_hull_meV_per_atom": 0, "magnetic_order": "none"}, "notes_on_the_results": {"notes": ["The remaining notes are on the crystal's structure and ground state.", "The crystal's relaxation moved far from the starting structure."]}, "run_times": {"this_property": ["Our DFT code, r²SCAN single point with density of states (8 atoms, 6×6×6 k-mesh, 12×12×12 k-mesh for the density of states): 9 s on 16 vCPUs (AMD EPYC)."]}}